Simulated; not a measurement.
{"formula": "Na2AgMnCl5", "space_group": "Cmc2_1", "property": "magnetic ordering temperature, exchange couplings and magnons", "method": {"name": "r²SCAN+U (U = 1.7 eV on Mn) fit to collinear orders' energies, with a classical Monte Carlo", "program": "The DFT code and UppASD 6.0.2", "known_error": "On oxides and fluorides with a U it was mostly too low, and came within a quarter of the measured ordering temperature for 7 of 9 in our first test but only 1 of 11 in a second, where it gave 0.1 to 2 times the measured one, and it was far too high for a ferromagnetic iodide."}, "notes": ["These values belong to the calculated collinear order, which may well not be the real one, and another order would have others.", "The couplings are from the energies of collinear orders, with the relaxed crystal held. 15 runs were made, in cells of up to 72 atoms. The k-meshes have 24 to 80 points.", "The model leaves out anisotropy, which can hold a collinear order against a small gain.", "The Curie–Weiss temperature is much rougher than an ordering temperature, and can have the wrong sign where couplings compete.", "A coupling's neighbours are the number of such pairs that an atom of its first site has, on average.", "With the same couplings, quantum spins S would have mean-field and Curie–Weiss temperatures (S + 1)/S times as large as these classical ones.", "With a U the couplings and magnons may still be too strong. Classical spins order too low, which can hide that in the temperature.", "The remaining notes are on the crystal's structure and ground state.", "In our tests on five chlorides and bromides, the gap in r²SCAN with a U was up to 1.5 eV too narrow.", "r²SCAN+U can choose the wrong magnetic order, or give one to a crystal that really has none."], "caution": "Some of these results are doubtful; see the notes after them.", "values": {"neel_temperature_K": null, "mean_field_temperature_K": null, "curie_weiss_temperature_K": -4.4, "model_keeps_the_order": false, "magnon_bandwidth_meV": null, "mean_spins_with_what_they_induce_μB": {"Mn": 5.0}, "chief_couplings": [{"pair": "Mn–Mn", "distance_Å": 3.83, "neighbours": 2, "spins": "opposed", "J_meV": -0.17}, {"pair": "Mn–Mn", "distance_Å": 7.16, "neighbours": 4, "spins": "half opposed", "J_meV": -0.01}, {"pair": "Mn–Mn", "distance_Å": 7.66, "neighbours": 2, "spins": "parallel", "J_meV": -0.12}, {"pair": "Mn–Mn", "distance_Å": 8.28, "neighbours": 4, "spins": "half opposed", "J_meV": -0.06}, {"pair": "Mn–Mn", "distance_Å": 8.98, "neighbours": 4, "spins": "half opposed", "J_meV": -0.07}]}, "structure": {"cell": {"a": 3.831, "b": 16.116, "c": 13.787}, "sites": [["Na", "4a", 0, 0.0678, 0], ["Na", "4a", 0, 0.1427, 0.3907], ["Ag", "4a", 0, 0.4466, 0.2228], ["Mn", "4a", 0, 0.2456, 0.6244], ["Cl", "4a", 0, 0.0922, 0.5979], ["Cl", "4a", 0, 0.2472, 0.9895], ["Cl", "4a", 0, 0.269, 0.2481], ["Cl", "4a", 0, 0.3958, 0.6347], ["Cl", "4a", 0, 0.4867, 0.8865]], "relaxed_in": "r²SCAN+U (U = 1.7 eV on Mn)", "starting_structure": "a calculated one from the Alexandria database"}, "ground_state": {"method": "r²SCAN+U", "program": "dft", "energy_above_hull_meV_per_atom": 37, "magnetic_order": "antiferromagnetic"}, "notes_on_the_results": {"notes": ["They are fitted to E = −Σ J e·e over pairs of unit vectors, so a positive J favours parallel spins. There are 5 couplings, out to 9.0 Å, which take in those of longer bonds. The fit misses the energies by 0.00 meV per spin, where those energies span 0.80 meV per spin. One of the orders lies 0.18 meV per spin below the calculated order.", "All of one atom's couplings add up to: Mn +0.11 meV. In such a sum each counts as positive where it favours this order. In the model, parallel spins lie 0.62 meV per spin above this order, with the structure held.", "Cooled in UppASD, the model ends in a spiral or canted state, 0.28 meV per spin below this order. That gain is 83.5% of the cooled state's energy. In that state the Mn–Mn pairs at 7.66 Å that are parallel in this order have a mean cosine of −0.71, and the Mn–Mn pairs at 8.98 Å that are parallel in this order have a mean cosine of −0.98.", "In a classical Monte Carlo (UppASD) the cooled state orders at 1.7 K, against 2.5 K in mean field. Since that state isn't the collinear order that was calculated, neither of its temperatures is given as a value. The order's stiffness depends on distant couplings, which stand in for all longer ones, so the Monte Carlo's figure is rough."]}, "run_times": {"this_property": ["r²SCAN+U single point, 12 runs (spin-polarised): from 1.9 min (18 atoms, 80 k-points) to 17 min (36 atoms, 40 k-points) on 4 vCPUs (Intel Xeon), summing to 81 min.", "r²SCAN+U single point, 3 runs (spin-polarised): from 3.6 min (72 atoms, 24 k-points) to 14 min (54 atoms, 36 k-points) on 16 vCPUs (Intel Xeon), summing to 22 min.", "UppASD, classical Heisenberg Monte Carlo temperature scan with the model's ground state (4 spins and 32 couplings per cell, supercells of some thousands of spins): 24 s on 16 vCPUs (AMD EPYC).", "Together these used 11 vCPU-hours."]}}